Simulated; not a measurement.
{"formula": "YMgZnAl", "space_group": "F-43m", "property": "relaxed structure and formation energy", "method": {"name": "r²SCAN", "program": "dft", "known_error": "On alloys and other crystals with few anions or none in our tests, it missed measured formation enthalpies by 0.05 eV per atom and volumes by 1.5% on average. Its competing phases and elements may have used any of our builds. Put on one zero, their energies agreed within 0.13 meV per atom in nine of ten, but about one magnetic run in fifty ended in another state."}, "notes": ["A learned potential took the relaxation's first steps, and DFT finished it. No distortion of lower symmetry was looked for, except any that an order of spins or orbitals brings, so the crystal may be unstable against one.", "The hull is built from a list of measured and predicted phases of these elements, in the same method. Most of those were relaxed by a learned potential and then loosely by DFT, which in a few left the potential's cell as it was.", "In our tests the cohesive energies of 22 transition metals missed by 0.4 eV per atom on average, and a compound carries its elements' errors in proportion.", "The states at the Fermi level are averaged over about 0.1 eV.", "The formation energy is relative to hcp Y (ferromagnetic in r²SCAN, unlike the real metal; the moments lower that metal by about 40 meV per Y atom), hcp Mg, hcp Zn and fcc Al.", "Our list of phases has no other structure of this formula, so none was compared."], "values": {"formation_energy_eV_per_atom": -0.29, "energy_above_hull_meV_per_atom": 108, "cohesive_energy_eV_per_atom": 3.01, "band_gap_eV": 0.0, "states_at_fermi_level_per_eV_per_atom": 0.23, "unenhanced_sommerfeld_coefficient_mJ_per_K2_per_mol_of_atoms": 0.54, "density_g_per_cm3": 4.19, "volume_Å3_per_atom": 20.36, "magnetic_order": "none", "dimensions_of_bonding": 3, "is_polar": false, "nearest_neighbours_Å": {"Mg–Zn": 2.98, "Y–Al": 2.98, "Y–Zn": 2.98}, "neighbours": {"Y": "4 Zn at 2.98 Å, 4 Al at 2.98 Å and 6 Mg at 3.44 Å", "Mg": "4 Zn at 2.98 Å, 4 Al at 2.98 Å and 6 Y at 3.44 Å", "Zn": "4 Mg at 2.98 Å and 4 Y at 2.98 Å", "Al": "4 Y at 2.98 Å and 4 Mg at 2.98 Å"}, "shortest_distances_of_other_pairs_Å": {"Zn–Al": 3.44}, "lowest_mixture_of_other_formulas": [{"formula": "YMgZn2", "space_group": "Fm-3m", "share_of_atoms": 0.5, "formation_energy_eV_per_atom": -0.361, "structure_is_from": "the Materials Project"}, {"formula": "YAl2", "space_group": "Fd-3m", "share_of_atoms": 0.375, "formation_energy_eV_per_atom": -0.581, "structure_is_from": "the Materials Project"}, {"formula": "Mg", "share_of_atoms": 0.125}], "energy_above_that_mixture_meV_per_atom": 108}, "structure": {"cell": {"a": 6.881}, "sites": [["Y", "4a", 0, 0, 0], ["Mg", "4b", 0.5, 0.5, 0.5], ["Zn", "4c", 0.25, 0.25, 0.25], ["Al", "4d", 0.75, 0.75, 0.75]], "relaxed_in": "r²SCAN", "before_relaxation": {"source": "a calculated one from the Alexandria database", "space_group": "F-43m", "cell": {"a": 6.921}, "sites": [["Y", "4a", 0, 0, 0], ["Mg", "4b", 0.5, 0.5, 0.5], ["Zn", "4c", 0.25, 0.25, 0.25], ["Al", "4d", 0.75, 0.75, 0.75]]}}, "notes_on_the_results": {"notes": ["No lower state came from starting with parallel spins.", "Its electrons could fill whole bands, but these overlap the next by at least 0.82 eV."]}, "run_times": {"relaxation_and_ground_state": ["The learned potential PET-MAD, first guess at the structure, which DFT may not use (4 atoms): 14 s on 4 vCPUs (AMD EPYC).", "r²SCAN single point, 4 runs (4 atoms): from 4 s (7×7×7 k-mesh, light settings) to 7 s (7×7×7 k-mesh, spin-polarised, light settings) on 4 vCPUs (AMD EPYC), summing to 22 s.", "r²SCAN relaxation, 2 runs (4 atoms): 5 s (8×8×8 k-mesh, 3 steps) and 16 s (14×14×14 k-mesh, 4 steps) on 4 vCPUs (AMD EPYC).", "r²SCAN single point with band energies (4 atoms, 8×8×8 k-mesh, bands at 108 k-points): 8 s on 4 vCPUs (AMD EPYC).", "Together these used 4.3 vCPU-minutes."]}}